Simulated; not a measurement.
{"material": "amorphous In₈₈W₁₂ oxide", "family": "amorphous oxide semiconductors", "design": {"base": "In", "second": "W", "second_percent": 12, "third": null, "third_percent": 0, "fourth": null, "fourth_percent": 0}, "nominal_atomic_percent": {"In": 32.84, "O": 62.69, "W": 4.48}, "method": "One cell of this glass, which learned potentials quenched from the melt and DFT then relaxed. One cell's values scatter about the glass's. Springs kept the hot anions from pairing. So fast a quench leaves more disorder than a real glass has, and the composition may really crystallise or unmix. VASP then calculated the cells in r²SCAN+rVV10 at one k-point, without spin. A cell counts as relaxed if no force is over 0.15 eV/Å. A learned potential proposes how the ions follow a strain or a field, and directions in which it slides are pinned. That can leave one cell's modulus a fifth too high. The moduli are Voigt's averages, an upper bound. Neighbours are counted within 1.32 times the cation's usual distance to its three nearest anions, and their means are over the cations. The mean bond length averages each kind of bond's median. The formation energy is from the elements' crystals and molecules, whose runs had their own cutoff and k-meshes, with no correction. The electrons' responses are plain r²SCAN's. The spectrum is of independent electrons on a finer mesh, with the empty bands raised by HSE06's shift. Tauc's line is fitted where α is 30,000 to 200,000 per cm, and no gap is given where it ends well below the cells' lowest transitions. The index is at 633 nm, from ε∞ in a finite field, with that spectrum's dispersion.", "check_against_measurements": {"summary": "Against measurements on dense films and bulk glasses of oxides and oxynitrides, this method's mean error, and its root-mean-square error in a change, were: density 1% low and 5% (45 cases); Young's modulus 18% low and 21% (29 cases); index 1% high and 3% (34 cases); dielectric constant κ 3% low and 37% (76 cases); Tauc gap 13% low and 23% (31 cases, and 1 with no value). Over amorphous materials of all sorts, they were 1% high and 2% for 50 bond lengths, and 1% high and 13% for 53 coordination numbers. No formation energy or thermal conductivity was compared.", "properties": {"density": {"bar": "met", "least_change_taken_as_resolved": "12%"}, "Young's modulus": {"bar": "missed, with an error in a change of 21% (23% among films), against a bar of 11% and 64% for predicting no change", "least_change_taken_as_resolved": "26%"}, "refractive index": {"bar": "missed, with an error in a change of 4.1% among films, against a bar of 3.5% and 19% for predicting no change", "least_change_taken_as_resolved": "7%"}, "dielectric constant κ": {"bar": "missed, with an error in a change of 37% (45% among films), against a bar of 15% and 90% for predicting no change", "least_change_taken_as_resolved": "57%"}, "mean bond length": {"bar": "missed, with an error in a change of 2.7% among films, against a bar of 2% and 22% for predicting no change", "least_change_taken_as_resolved": "4%"}, "mean coordination number": {"bar": "missed, with an error in a change of 13% (15% among films), against a bar of 10% and 69% for predicting no change", "least_change_taken_as_resolved": "17%"}}}, "atoms_in_the_cell": {"In": 32, "O": 63, "W": 5}, "density_g_per_cm3": 6.869, "youngs_modulus_gpa": 87.753, "mean_coordination": 5.622, "mean_bond_length_angstrom": 2.122, "formation_energy_ev_per_atom": -1.871, "static_dielectric_constant": 13.576, "tauc_gap_ev": 2.789, "bulk_modulus_gpa": 84.815, "shear_modulus_gpa": 33.05, "hse06_gap_between_levels_at_gamma_ev": 2.713, "failures": [], "structure_from_the_learned_potential": {"cubic_cell_side_angstrom": 11.094, "positions_angstrom": {"In": [[7.04, 6.662, 4.052], [5.153, 8.377, 6.666], [4.872, 9.425, 3.364], [3.31, 3.47, 8.904], [9.958, 3.163, 3.285], [2.364, 6.437, 7.445], [2.139, 0.56, 8.124], [5.197, 5.006, 6.646], [6.549, 3.319, 3.435], [10.818, 6.288, 5.165], [8.333, 5.702, 7.153], [2.343, 1.018, 3.077], [3.684, 9.063, 9.523], [3.839, 6.364, 3.818], [10.653, 3.095, 7.86], [1.102, 3.321, 0.148], [8.893, 2.033, 0.281], [5.66, 0.566, 1.168], [0.435, 8.831, 8.261], [1.114, 9.169, 2.718], [7.047, 7.64, 9.276], [10.274, 6.394, 2.003], [4.949, 0.958, 6.081], [4.307, 3.587, 0.891], [7.907, 2.358, 6.174], [10.502, 5.808, 9.804], [2.562, 0.303, 0.194], [6.855, 2.973, 9.203], [2.308, 9.208, 5.632], [6.058, 11.068, 9.03], [0.041, 0.728, 5.528], [8.104, 0.42, 3.366]], "O": [[9.042, 10.044, 4.776], [2.567, 2.258, 1.315], [5.816, 5.024, 4.575], [6.601, 1.446, 4.776], [3.391, 1.623, 4.833], [8.982, 2.86, 9.45], [9.893, 8.185, 0.616], [0.959, 10.375, 6.949], [7.376, 10.0, 7.097], [8.733, 6.99, 5.436], [3.854, 10.842, 2.18], [6.722, 8.434, 5.168], [2.821, 4.564, 10.801], [1.718, 4.65, 6.346], [4.425, 9.975, 5.394], [4.041, 6.678, 5.874], [1.146, 10.933, 1.625], [5.167, 2.302, 2.238], [1.315, 2.078, 6.886], [3.181, 4.334, 4.171], [8.87, 6.706, 8.933], [0.659, 5.699, 0.532], [1.934, 10.117, 9.648], [1.084, 2.529, 4.302], [10.825, 5.027, 3.51], [1.347, 10.621, 4.338], [9.696, 1.606, 6.812], [4.93, 2.89, 10.069], [0.995, 7.534, 6.254], [4.548, 10.761, 10.641], [9.154, 5.39, 0.384], [6.542, 1.485, 7.653], [3.691, 7.178, 10.398], [9.25, 11.063, 1.018], [10.188, 4.924, 6.849], [9.698, 8.672, 7.186], [6.995, 1.153, 10.635], [0.514, 4.107, 9.352], [4.153, 0.233, 7.872], [8.312, 3.718, 4.588], [10.899, 7.754, 3.426], [3.283, 5.838, 1.837], [5.585, 9.0, 8.7], [5.409, 7.467, 3.008], [7.757, 9.503, 10.166], [6.704, 7.282, 0.224], [8.028, 2.297, 2.187], [6.054, 4.751, 1.676], [6.476, 6.766, 7.422], [3.118, 8.492, 7.553], [6.953, 4.842, 10.246], [8.156, 6.176, 2.424], [2.098, 1.892, 9.755], [1.042, 7.05, 9.16], [10.564, 2.834, 1.235], [6.638, 10.393, 2.51], [7.038, 4.045, 7.281], [1.807, 8.019, 1.026], [9.878, 1.219, 3.947], [10.412, 10.114, 9.627], [2.834, 8.315, 3.755], [3.891, 5.331, 8.276], [3.934, 3.109, 6.731]], "W": [[8.372, 8.999, 6.03], [2.427, 3.271, 5.386], [2.442, 6.482, 0.406], [9.346, 9.697, 10.963], [7.305, 5.682, 0.698]]}}, "structure_relaxed_by_dft": {"cubic_cell_side_angstrom": 11.063, "positions_angstrom": {"In": [[7.025, 6.644, 4.048], [5.135, 8.367, 6.642], [4.851, 9.4, 3.339], [3.306, 3.45, 8.876], [9.948, 3.164, 3.29], [2.359, 6.419, 7.444], [2.146, 0.551, 8.095], [5.19, 4.991, 6.63], [6.534, 3.306, 3.426], [10.795, 6.283, 5.146], [8.321, 5.679, 7.124], [2.317, 1.021, 3.058], [3.681, 9.04, 9.507], [3.83, 6.336, 3.8], [10.631, 3.078, 7.843], [1.087, 3.331, 0.152], [8.872, 2.039, 0.283], [5.645, 0.577, 1.152], [0.445, 8.815, 8.258], [1.108, 9.145, 2.691], [7.018, 7.598, 9.26], [10.244, 6.373, 1.99], [4.945, 0.963, 6.059], [4.282, 3.598, 0.909], [7.893, 2.354, 6.153], [10.467, 5.789, 9.78], [2.555, 0.316, 0.185], [6.838, 2.961, 9.185], [2.295, 9.176, 5.609], [6.084, 11.01, 8.991], [0.007, 0.687, 5.514], [8.094, 0.396, 3.329]], "O": [[9.06, 10.033, 4.802], [2.551, 2.279, 1.319], [5.786, 5.008, 4.559], [6.593, 1.436, 4.748], [3.363, 1.601, 4.823], [8.976, 2.859, 9.418], [9.854, 8.143, 0.586], [0.953, 10.348, 6.925], [7.335, 9.994, 7.091], [8.718, 6.984, 5.428], [3.829, 10.814, 2.163], [6.713, 8.435, 5.145], [2.806, 4.567, 10.745], [1.731, 4.635, 6.355], [4.407, 9.954, 5.371], [4.023, 6.666, 5.859], [1.118, 10.904, 1.591], [5.138, 2.291, 2.241], [1.316, 2.073, 6.867], [3.155, 4.313, 4.147], [8.844, 6.683, 8.905], [0.652, 5.676, 0.539], [1.92, 10.082, 9.622], [1.053, 2.524, 4.296], [10.817, 5.021, 3.498], [1.329, 10.591, 4.312], [9.667, 1.582, 6.809], [4.913, 2.873, 10.062], [0.984, 7.516, 6.252], [4.546, 10.729, 10.603], [9.121, 5.334, 0.378], [6.529, 1.484, 7.631], [3.711, 7.158, 10.367], [9.196, 11.017, 1.063], [10.176, 4.9, 6.82], [9.669, 8.653, 7.205], [6.997, 1.145, 10.596], [0.528, 4.105, 9.315], [4.158, 0.219, 7.848], [8.301, 3.735, 4.581], [10.849, 7.748, 3.412], [3.28, 5.812, 1.821], [5.57, 8.955, 8.676], [5.398, 7.444, 2.994], [7.734, 9.486, 10.115], [6.68, 7.277, 0.24], [7.992, 2.299, 2.173], [6.029, 4.741, 1.692], [6.468, 6.752, 7.382], [3.098, 8.472, 7.544], [6.898, 4.84, 10.206], [8.139, 6.167, 2.414], [2.082, 1.885, 9.725], [1.053, 7.028, 9.17], [10.542, 2.804, 1.251], [6.614, 10.351, 2.49], [7.023, 4.033, 7.267], [1.804, 7.997, 1.011], [9.835, 1.224, 3.94], [10.389, 10.13, 9.61], [2.815, 8.28, 3.736], [3.896, 5.309, 8.259], [3.951, 3.09, 6.7]], "W": [[8.349, 8.979, 6.035], [2.41, 3.246, 5.377], [2.437, 6.459, 0.378], [9.318, 9.68, 10.937], [7.28, 5.664, 0.702]]}}, "run_times": ["melt and quench on the learned potential PET-MAD-S 1.6 (with VASP's single points, to correct its pressure), 4 runs (96 to 101 atoms): 2,699 to 4,287 s each on 16 vCPUs (AMD EPYC).", "r²SCAN+rVV10 relaxation in VASP, 6 runs (96 to 101 atoms): 643 to 3,855 s each on 16 vCPUs (AMD EPYC, Intel Xeon).", "r²SCAN response to a field in VASP, 4 runs (96 to 101 atoms): 1,227 to 3,182 s each on 16 vCPUs (AMD EPYC).", "r²SCAN+rVV10 force constants in VASP, 4 runs (96 to 101 atoms): 648 to 1,571 s each on 16 vCPUs (AMD EPYC).", "r²SCAN+rVV10 elastic constants in VASP, with no result: 1,294 s on 16 vCPUs (AMD EPYC).", "HSE06 levels in VASP, 4 runs (96 to 101 atoms): 227 to 560 s each on 16 vCPUs (AMD EPYC, Intel Xeon).", "r²SCAN optical spectrum in VASP, 4 runs (96 to 101 atoms): 1,118 to 2,823 s each on 16 vCPUs (AMD EPYC).", "melt and quench on the learned potential PET-MAD-S 1.6, 2 runs (100 atoms): 2,614 to 3,240 s each on 16 vCPUs (AMD EPYC, Intel Xeon).", "r²SCAN+rVV10 elastic constants in VASP, 4 runs (100 to 101 atoms): 995 to 1,845 s each on 16 vCPUs (AMD EPYC)."]}